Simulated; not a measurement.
{"series": "SiH3CH3*, on the clean faces of conductors", "what_changes": "the face", "about": "These values are gathered from the members' own records, and the series may have further members that aren't given here. A pair of members is compared in the methods that have both. The methods disagree on it if two put it in opposite orders, each by more than any stated margin, and it's otherwise too close to tell if one is within that margin. Signs are counted likewise. A percentage is null where the mean size is within the margin. Agreement between methods doesn't show that they're right.", "quantities": [{"quantity": "the energy of SiH3CH3(g) → SiH3CH3*, in eV", "methods_and_checks": ["Plane-wave PAW DFT. rev-vdW-DF2 made the structures and vibrations, from starts that learned potentials proposed, and r²SCAN+rVV10, optB88-vdW and RPBE are single points on those structures. optB88-vdW is close kin to rev-vdW-DF2, so their agreement shows little, and RPBE has no dispersion, so it binds large fragments too weakly. A star marks what is adsorbed. Each fragment is alone in its cell on a clean face, where a film that grows is crowded and rough. Energies are electronic, with no zero-point energy unless they say so. Against 9 binding energies of H, O and small molecules on Ru, Rh and Ir, derived from measurements, the mean absolute error was 0.33 eV (29% of the mean size) in rev-vdW-DF2, 0.49 (43%) in r²SCAN+rVV10, 0.33 (29%) in optB88-vdW and 0.29 (25%) in RPBE. In rev-vdW-DF2, all of them were too strong. RPBE's error is mostly that of NH₃ and two alkanes, which it binds too weakly or not at all. In rev-vdW-DF2, 7 differences between them of over 0.2 eV (0.61 on average) were 25% off, and 100% had the right sign. So rev-vdW-DF2 missed our pass mark (0.2 eV and 25%, with differences under 50% off and 85% right in sign). Trends between faces are barely tested. No measured case had a halogen, a precursor or a large ligand, or was on Mo or a compound."], "members": [{"member": "C49-TiSi₂(021)", "rev-vdW-DF2": -0.33, "r²SCAN+rVV10": -0.33, "optB88-vdW": -0.35, "RPBE": 0.3}, {"member": "C54-TiSi₂(111)", "rev-vdW-DF2": -0.43, "r²SCAN+rVV10": -0.45, "optB88-vdW": -0.43, "RPBE": 0.19}, {"member": "C54-TiSi₂(131)", "rev-vdW-DF2": -1.18, "r²SCAN+rVV10": -1.24, "optB88-vdW": -1.09, "RPBE": -0.38}, {"member": "CoSi(100)", "rev-vdW-DF2": -1.22, "r²SCAN+rVV10": -1.47, "optB88-vdW": -1.11, "RPBE": -0.52}, {"member": "CoSi₂(110)", "note": "In DFT 2 of its 5 starts didn't stay whole, and the lowest of those became SiH2CH3* + H*, so this minimum may be a high and short-lived one, whose energy is no guide to how strongly the face binds it.", "rev-vdW-DF2": -0.3, "r²SCAN+rVV10": -0.36, "optB88-vdW": -0.37, "RPBE": 0.16}, {"member": "CoSi₂(111)", "rev-vdW-DF2": -0.28, "r²SCAN+rVV10": -0.28, "optB88-vdW": -0.35, "RPBE": 0.14}, {"member": "CsCl-type RuSi(110)", "rev-vdW-DF2": -1.65, "r²SCAN+rVV10": -1.86, "optB88-vdW": -1.47, "RPBE": -0.89}, {"member": "Cu(111)", "rev-vdW-DF2": -0.39, "r²SCAN+rVV10": -0.75, "optB88-vdW": -0.3, "RPBE": 0.38}, {"member": "HfSi(210)", "rev-vdW-DF2": -1.26, "r²SCAN+rVV10": -1.35, "optB88-vdW": -1.2, "RPBE": -0.49}, {"member": "IrSi(011)", "rev-vdW-DF2": -0.39, "r²SCAN+rVV10": -0.49, "optB88-vdW": -0.41, "RPBE": 0.14}, {"member": "MnP-type RhSi(011)", "rev-vdW-DF2": -0.5, "r²SCAN+rVV10": -0.58, "optB88-vdW": -0.47, "RPBE": 0.17}, {"member": "Mo(110)", "note": "In DFT 1 of its 2 starts didn't stay whole, and the lowest of those became SiH2CH3* + H*, so this minimum may be a high and short-lived one, whose energy is no guide to how strongly the face binds it.", "rev-vdW-DF2": -2.03, "r²SCAN+rVV10": -2.32, "optB88-vdW": -1.88, "RPBE": -1.2}, {"member": "Mo₃Si(110)", "rev-vdW-DF2": -1.43, "r²SCAN+rVV10": -1.54, "optB88-vdW": -1.3, "RPBE": -0.75}, {"member": "Mo₅Si₃(110)", "note": "In DFT 1 of its 3 starts didn't stay whole, and the lowest of those became SiH2CH3* + H*, so this minimum may be a high and short-lived one, whose energy is no guide to how strongly the face binds it.", "rev-vdW-DF2": -1.25, "r²SCAN+rVV10": -1.38, "optB88-vdW": -1.15, "RPBE": -0.49}, {"member": "NbSi₂(10-12)", "rev-vdW-DF2": -0.85, "r²SCAN+rVV10": -0.91, "optB88-vdW": -0.7, "RPBE": -0.1}, {"member": "NiSi(010)", "rev-vdW-DF2": -0.89, "r²SCAN+rVV10": -1.07, "optB88-vdW": -0.79, "RPBE": -0.18}, {"member": "NiSi(111)", "rev-vdW-DF2": -0.38, "r²SCAN+rVV10": -0.42, "optB88-vdW": -0.42, "RPBE": 0.15}, {"member": "NiSi₂(111)", "rev-vdW-DF2": -0.28, "r²SCAN+rVV10": -0.28, "optB88-vdW": -0.35, "RPBE": 0.14}, {"member": "PtSi(011)", "rev-vdW-DF2": -0.3, "r²SCAN+rVV10": -0.33, "optB88-vdW": -0.38, "RPBE": 0.17}, {"member": "ScSi(010)", "rev-vdW-DF2": -1.1, "r²SCAN+rVV10": -1.18, "optB88-vdW": -1.13, "RPBE": -0.48}, {"member": "TiSi(210)", "rev-vdW-DF2": -1.17, "r²SCAN+rVV10": -1.23, "optB88-vdW": -1.09, "RPBE": -0.38}, {"member": "Ti₅Si₃(0001)", "note": "It has no spin in r²SCAN+rVV10, which would make the slab a stronger magnet. Its energy includes rev-vdW-DF2's change with spin less the clean slab's, of -0.02 eV. It had the program's warning on its electronic state: unconfirmed state.", "rev-vdW-DF2": -2.5, "r²SCAN+rVV10": -2.66, "optB88-vdW": -2.37, "RPBE": -1.66}, {"member": "W(110)", "rev-vdW-DF2": -2.84, "r²SCAN+rVV10": -3.32, "optB88-vdW": -2.62, "RPBE": -2.15}, {"member": "ZrSi₂(021)", "rev-vdW-DF2": -0.47, "r²SCAN+rVV10": -0.47, "optB88-vdW": -0.5, "RPBE": 0.13}, {"member": "hexagonal MoSi₂(10-11)", "rev-vdW-DF2": -0.33, "r²SCAN+rVV10": -0.32, "optB88-vdW": -0.4, "RPBE": 0.15}, {"member": "tetragonal MoSi₂(110)", "rev-vdW-DF2": -1.36, "r²SCAN+rVV10": -1.48, "optB88-vdW": -1.22, "RPBE": -0.53}, {"member": "tetragonal MoSi₂(112)", "rev-vdW-DF2": -0.32, "r²SCAN+rVV10": -0.32, "optB88-vdW": -0.38, "RPBE": 0.14}, {"member": "tetragonal WSi₂(112)", "rev-vdW-DF2": -0.31, "r²SCAN+rVV10": -0.32, "optB88-vdW": -0.38, "RPBE": 0.15}, {"member": "δ-Ni₂Si(100)", "rev-vdW-DF2": -1.8, "r²SCAN+rVV10": -2.1, "optB88-vdW": -1.67, "RPBE": -1.05}], "agreement": {"margin": 0.05, "all methods but RPBE": {"on_each_member's_sign": {"agree": 29, "disagree": 0}, "on_each_pair's_order": {"agree": 328, "disagree": 11, "too_close_to_tell": 67}}, "all methods": {"on_each_member's_sign": {"agree": 15, "disagree": 14}, "on_each_pair's_order": {"agree": 303, "disagree": 16, "too_close_to_tell": 87}}, "r²SCAN+rVV10 against rev-vdW-DF2": {"on_each_member's_sign": {"agree": 29, "disagree": 0}, "on_each_pair's_order": {"agree": 355, "disagree": 2, "too_close_to_tell": 49}, "mean_difference": -0.113, "mean_absolute_difference_as_percent_of_the_mean_size": 11.9, "mean_absolute_difference_in_changes_between_members_as_percent_of_their_mean_size": 16.9}, "optB88-vdW against rev-vdW-DF2": {"on_each_member's_sign": {"agree": 29, "disagree": 0}, "on_each_pair's_order": {"agree": 333, "disagree": 5, "too_close_to_tell": 68}, "mean_difference": 0.0434, "mean_absolute_difference_as_percent_of_the_mean_size": 9.2, "mean_absolute_difference_in_changes_between_members_as_percent_of_their_mean_size": 13.8}, "RPBE against rev-vdW-DF2": {"on_each_member's_sign": {"agree": 15, "disagree": 14}, "on_each_pair's_order": {"agree": 305, "disagree": 10, "too_close_to_tell": 91}, "mean_difference": 0.648, "mean_absolute_difference_as_percent_of_the_mean_size": 68.3, "mean_absolute_difference_in_changes_between_members_as_percent_of_their_mean_size": 20.7}}}]}